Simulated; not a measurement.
{"formula": "CuMn3Br8", "space_group": "C2/m", "property": "electric field gradients and quadrupole couplings", "method": {"name": "r²SCAN+U+rVV10 (U = 1.7 eV on Mn)", "program": "dft", "known_error": "In our tests on 74 crystals, none a known magnet or with a U, 83 quadrupole couplings lay typically 10% from the measured ones, but small ones can be far off, and in four salts with nearly degenerate d orbitals Fe's Mössbauer splittings were mostly 1.6 to 3 times too large."}, "notes": ["The gradients are for atoms at rest. Vzz is the tensor's principal value of largest size. A coupling is the size of eQVzz/h, for the isotope's tabulated quadrupole moment Q (Stone, IAEA, INDC(NDS)-0833, 2021). A site's number counts its element's sites in the structure's order.", "The remaining notes are on the crystal's structure and ground state.", "r²SCAN binds monovalent Cu in halides too weakly against divalent Cu and the metal, by 0.3 to 0.5 eV for each Cu atom in our tests against measurement. So it makes the real CuCl, CuBr and CuI unstable, and halides with less Cu too stable.", "r²SCAN+U+rVV10 can choose the wrong magnetic order, or give one to a crystal that really has none."], "caution": "Some of these results are doubtful; see the notes after them.", "structure": {"cell": {"a": 13.078, "b": 7.724, "c": 7.702, "beta": 126.17}, "sites": [["Cu", "2a", 0, 0, 0], ["Mn", "2b", 0, 0.5, 0], ["Mn", "4e", 0.25, 0.25, 0], ["Br", "4i", 0.231, 0, 0.2319], ["Br", "4i", 0.2463, 0, 0.7545], ["Br", "8j", -0.0003, 0.2514, 0.7563]], "relaxed_in": "r²SCAN+U+rVV10 (U = 1.7 eV on Mn)", "starting_structure": "a calculated one from the Alexandria database"}, "values": {"sites": {"Cu": {"Vzz_1e21_V_per_m2": 16.7, "asymmetry": 0.03, "Vzz_axis": "towards a neighbouring Br", "isotope": "63Cu", "quadrupole_coupling_size_MHz": 88.6, "highest_NQR_line_MHz": 44.3}, "Mn1": {"Vzz_1e21_V_per_m2": 0.192, "asymmetry": 0.16, "isotope": "55Mn", "quadrupole_coupling_size_MHz": 1.53, "highest_NQR_line_MHz": 0.457}, "Mn2": {"Vzz_1e21_V_per_m2": 2.09, "asymmetry": 0.75, "isotope": "55Mn", "quadrupole_coupling_size_MHz": 16.7, "highest_NQR_line_MHz": 4.59}, "Br1": {"Vzz_1e21_V_per_m2": 20.2, "asymmetry": 0.11, "isotope": "79Br", "quadrupole_coupling_size_MHz": 151, "highest_NQR_line_MHz": 75.6}, "Br2": {"Vzz_1e21_V_per_m2": -2.13, "asymmetry": 0.78, "isotope": "79Br", "quadrupole_coupling_size_MHz": 15.9, "highest_NQR_line_MHz": 8.74}, "Br3": {"Vzz_1e21_V_per_m2": -4.05, "asymmetry": 0.98, "isotope": "79Br", "quadrupole_coupling_size_MHz": 30.3, "highest_NQR_line_MHz": 17.4}}}, "ground_state": {"method": "r²SCAN+U+rVV10", "program": "dft", "energy_above_hull_meV_per_atom": 23, "magnetic_order": "antiferromagnetic"}, "notes_on_the_results": {"notes": ["By Löwdin's projections, Cu's d orbitals hold 9.50 electrons, and dxy + dx²−y² − (dxz + dyz)/2 − dz² is +0.47, with z along the axis of Vzz. These counts move charge from anions to cations, so they compare only between sites with like neighbours, and to about 0.03 electron. A positive imbalance makes Vzz more positive, but uneven p orbitals, which aren't counted, often outweigh it.", "The gradients are those of the magnetic state, whose order, uneven filling of the orbitals or slight distortion can give a site a gradient or an asymmetry that the structure's symmetry forbids. Where it makes a site's atoms differ, the largest is given. Vzz runs from −4.05 to −3.78 at Br3. An NQR line leaves out the hyperfine field of that order, which would split it.", "Where the asymmetry is near 1, Vzz's sign and axis say little.", "The remaining notes are on the crystal's structure and ground state.", "In its magnetic order, a distortion shifts atoms by up to 0.01 Å, which is averaged out in the structure that is given.", "The electrons with a U may settle in several states, and this is the lowest that a search found in this cell.", "The crystal has moments on Cu, which has no U, and in our tests on such compounds so narrow a gap in r²SCAN+U+rVV10 was typically a seventh of HSE06's."]}, "run_times": {"this_property": ["r²SCAN+U+rVV10 single point with electric field gradients (24 atoms, 192 k-points, spin-polarised): 4.9 min on 16 vCPUs (Intel Xeon).", "r²SCAN+U+rVV10 single point (24 atoms, 192 k-points, spin-polarised): 6.2 min on 16 vCPUs (Intel Xeon).", "Together these used 3.0 vCPU-hours."]}}